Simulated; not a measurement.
{"formula": "AgBiTeSe", "space_group": "P6_3mc", "property": "large polarons", "method": {"name": "r²SCAN+rVV10, by Fröhlich's model and Feynman's solution of it, from the band masses, the Born charges and the vibrations at Γ, with the response to a field in r²SCAN", "program": "dft", "known_error": "In our tests on six simple semiconductors and halides, the electrons' coupling lay within 20% of the value that follows from measurements in five (listed by Devreese, arXiv:cond-mat/0004497) and was half of it in CuCl (whose measured phonon we took from memory), and holes, edges of d or f bands and compounds of Pb, Bi or Po weren't tested."}, "notes": ["Spin–orbit coupling is left out. Where an edge is made of the levels of Bi or Te or Se, other than s levels, it can change that carrier's mass severalfold, and the other values change with the mass.", "Masses are in electron masses, at the polar phonons' energy from each band edge, and α is the Fröhlich coupling. The model leaves out short-range forces, which can trap a carrier whatever its α.", "Here k is in the reciprocal vectors of the cell that is given.", "The remaining notes are on the crystal's structure and ground state.", "The ground state's two gaps alone don't show whether spin–orbit coupling has inverted the bands.", "r²SCAN+rVV10 puts Cu's and Ag's filled d levels too high, so such a compound's gap is typically 0.6 to 1.1 eV too narrow, and can close.", "With spin–orbit coupling a gap in r²SCAN+rVV10 is usually too narrow, unless the bands are inverted, so it needn't be nearer the real one than the gap without."], "caution": "Some of these results are doubtful; see the notes after them.", "values": {"electron_frohlich_coupling": null, "electron_polaron_binding_meV": null, "electron_polaron_mass_m_e": null, "hole_frohlich_coupling": 1.44, "hole_polaron_binding_meV": 24, "hole_polaron_mass_m_e": null, "mean_longitudinal_polar_phonon_meV": 16}, "structure": {"cell": {"a": 4.369, "c": 14.462}, "sites": [["Ag", "2a", 0, 0, 0], ["Bi", "2b", "1/3", "2/3", 0.2229], ["Te", "2b", "1/3", "2/3", 0.5858], ["Se", "2a", 0, 0, 0.3213]], "relaxed_in": "r²SCAN+rVV10", "starting_structure": "a calculated one from the Alexandria database"}, "ground_state": {"method": "r²SCAN+rVV10", "program": "dft", "energy_above_hull_meV_per_atom": 42, "magnetic_order": "none"}, "notes_on_the_results": {"notes": ["ε∞ is 16.87 and ε₀ is 53.6, and 1/ε∞ − 1/ε₀, as a mean over directions, is 0.0385. The longitudinal polar modes that screen most lie between 12 and 19 meV.", "Electrons, at Γ: the conductivity mass is 0.13, and α uses ⟨√m⟩² = 0.18. Summed over the polar modes, α is 0.47, and with a mean phonon of 15 meV the length √(ħ/2mω) is 36.7 Å. The polaron is bound by 7.4 meV, and its mass is 0.15. With the band's anisotropy, the coupling adds to the polaron's mass, to first order, as α = 0.67 would in a round band. By direction and band, the masses run from about 0.085 to 3.7 or more, so one mass stands for them only roughly. The conductivity mass and the polaron's mass are unsure, since they depend on how the band is interpolated and averaged between the calculated directions. None of these numbers for the electrons counts as a value, since in r²SCAN+rVV10 another valley at a point near k = (0.23, 0, 0), or a flat stretch of the band, lies within 0.05 eV of their edge, and the model leaves that out.", "Holes, at Γ: the conductivity mass is 2.1, and α uses ⟨√m⟩² = 1.7, over 2 bands. Summed over the polar modes, α is 1.44, and with a mean phonon of 16 meV the length √(ħ/2mω) is 11.9 Å. The polaron is bound by 23.8 meV, and its mass is 3.2. With the band's anisotropy, the coupling adds to the polaron's mass, to first order, as α = 2.15 would in a round band. By direction and band, the masses run from about 0.089 to 12 or more, so one mass stands for them only roughly. The band is no ellipsoid, and by a rough estimate its warping could change the polaron's mass by over a fifth. So the polaron's mass counts as no value. Another valley at a point near k = (0.2, 0.2, 0), 0.11 eV further from the gap, is left out.", "Each band within 0.12 eV of an edge is calculated out to 0.4 Å⁻¹ from it, and interpolated smoothly between the calculated directions. The conductivity mass is from the carriers' mean squared speed in those bands, by Boltzmann's weights. Their kT is set to two fifths of the phonons' energy, so that a parabolic band's current would be carried at that energy.", "For the coupling and the range of masses, a band is taken as a parabola in each direction, which understates α and the polaron's mass where it flattens further out. Where it doesn't reach the phonons' energy, the parabola is fitted where it comes nearest to that, and is rough. In the coupling, a split-off band counts by its Boltzmann factor at 300 K, or is left out if it's over 0.04 eV away and flat in some direction. A polaron's mass is the conductivity mass times the factor that Feynman's whole solution gives for the ellipsoid that best fits its band.", "The lowest vibration at Γ, at 0 cm⁻¹, is too near zero to tell whether the crystal would distort.", "The stiffness against its softest strain is too small, or too uncertain, to tell whether the structure is mechanically stable.", "With so narrow a calculated gap, ε∞ and a light band's mass can be far off, and the polarons' values with them.", "Spin–orbit coupling more than halves the gap in r²SCAN+rVV10, so these values, which leave it out, may be far off."]}, "run_times": {"this_property": ["r²SCAN+rVV10 finite-difference Γ-point phonons with their ground state (8 atoms, 147 k-points): 26 s on 16 vCPUs (AMD EPYC).", "r²SCAN DFPT permittivity and Born charges with their ground state (8 atoms, 147 k-points, 363-point k-mesh for the density and further k-points of its own for the field's response): 77 s on 16 vCPUs (Intel Xeon).", "r²SCAN+rVV10 single point with band energies, 6 runs (8 atoms, 54 k-points): from 15 s (bands at 8 k-points) to 35 s (bands at 42 k-points) on 4 vCPUs (Intel Xeon), summing to 1.9 min.", "r²SCAN+rVV10 single point with band energies, 7 runs (8 atoms, 54 k-points, bands at 8 k-points): 11 to 18 s each on 4 vCPUs (Intel Xeon), summing to 1.7 min.", "Together these used 42 vCPU-minutes."]}}